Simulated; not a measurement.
{"formula": "Mg2SnS4", "space_group": "P4_122", "property": "relaxed structure and formation energy", "method": {"name": "r²SCAN", "program": "dft", "known_error": "On compounds other than oxides and halides in our tests, it missed measured formation enthalpies by 0.06 eV per atom and volumes by 1.6% on average. Its competing phases and elements may have used any of our builds. Put on one zero, their energies agreed within 0.13 meV per atom in nine of ten, but about one magnetic run in fifty ended in another state."}, "notes": ["A learned potential took the relaxation's first steps, and DFT finished it. No distortion of lower symmetry was looked for, except any that an order of spins or orbitals brings, so the crystal may be unstable against one.", "The values with spin–orbit coupling rest on a further run, with no atom moved. All the others leave it out.", "The hull is built from a list of measured and predicted phases of these elements, in the same method. Most of those were relaxed by a learned potential and then loosely by DFT, which in a few left the potential's cell as it was.", "A label such as Mg1 counts that element's sites, in the structure's order.", "The formation energy is relative to hcp Mg, grey Sn and orthorhombic S₈.", "The gap in r²SCAN is typically 20 to 30% too narrow, by our tests."], "caution": "Some of these results are doubtful; see the notes after them.", "structure": {"cell": {"a": 7.545, "c": 10.619}, "sites": [["Mg", "4a", 0, 0.2401, 0], ["Mg", "4c", 0.2529, 0.2529, 0.375], ["Sn", "4b", 0.5, 0.236, 0], ["S", "8d", 0.0136, 0.252, 0.7554], ["S", "8d", 0.253, 0.4789, 0.9913]], "relaxed_in": "r²SCAN", "before_relaxation": {"source": "a calculated one from the Alexandria database", "space_group": "P4_122", "cell": {"a": 7.592, "c": 10.699}, "sites": [["Mg", "4a", 0, 0.2393, 0], ["Mg", "4c", 0.2531, 0.2531, 0.375], ["Sn", "4b", 0.5, 0.2359, 0], ["S", "8d", 0.0129, 0.2512, 0.756], ["S", "8d", 0.2518, 0.4783, 0.9916]]}}, "values": {"formation_energy_eV_per_atom": -1.157, "energy_above_hull_meV_per_atom": 12, "cohesive_energy_eV_per_atom": 3.8, "band_gap_eV": 1.91, "gap_is_direct": false, "least_direct_gap_eV": 1.96, "density_g_per_cm3": 3.25, "volume_Å3_per_atom": 21.59, "magnetic_order": "none", "formation_energy_with_spin_orbit_eV_per_atom": -1.155, "band_gap_with_spin_orbit_eV": 1.91, "least_direct_gap_with_spin_orbit_eV": 1.96, "dimensions_of_bonding": 3, "is_polar": false, "nearest_neighbours_Å": {"Mg–S": 2.44, "Sn–S": 2.51}, "neighbours": {"Mg1": "6 S (2 at 2.56, 2 at 2.60 and 2 at 2.63 Å) [MgS₆ octahedron, angles 85 to 96°]", "Mg2": "4 S (2 at 2.44 and 2 at 2.47 Å) [MgS₄ tetrahedron]", "Sn": "6 S (2 at 2.51, 2 at 2.57 and 2 at 2.62 Å) [SnS₆ octahedron, angles 83 to 96°]", "S1": "3 Mg (1 at 2.44, 1 at 2.56 and 1 at 2.60 Å) and 1 Sn at 2.51 Å", "S2": "2 Mg at 2.47 and 2.63 Å and 2 Sn at 2.57 and 2.62 Å"}, "shortest_distances_of_other_pairs_Å": {"Mg–Mg": 3.69, "Mg–Sn": 3.75, "Sn–Sn": 3.87}, "lowest_mixture_of_other_formulas": [{"formula": "MgS", "space_group": "Fm-3m", "share_of_atoms": 0.571, "formation_energy_eV_per_atom": -1.677, "structure_is_from": "the Materials Project"}, {"formula": "SnS2", "space_group": "P-3m1", "share_of_atoms": 0.429, "formation_energy_eV_per_atom": -0.492, "structure_is_from": "the Materials Project"}], "energy_above_that_mixture_meV_per_atom": 12}, "measured": ["Measured on Mg2SnS4 (orthorhombic, Pnma): band gap 2.05 eV (approximate).", "Measured on Mg2SnS4 (orthorhombic, Pnma): density 3.237 g/cm³ (single crystal, calculated from X-ray cell)."], "notes_on_the_results": {"notes": ["Through its 6 S, Mg1 shares edges with 2 Mg and 4 Sn, and corners with 6 Mg (Mg–S–Mg 122 to 123°). Through its 4 S, Mg2 shares corners with 6 Mg (Mg–S–Mg 122 to 123°) and 6 Sn. Through its 6 S, Sn shares edges with 4 Mg and 2 Sn, and corners with 6 Mg.", "Another structure of this formula, one from the Materials Project in space group Pnma, lies 2 meV per atom below the crystal, which counts as a tie, and has nearly the same volume.", "No moments survive from a start with parallel spins.", "The band gap is indirect, from X to a point near k = (0, 0, 0.11). The least direct gap lies at a point near k = (0, 0, 0.01). Here k is in the reciprocal axes of the conventional cell."]}, "run_times": {"relaxation_and_ground_state": ["The learned potential PET-MAD, first guess at the structure, which DFT may not use (28 atoms): 16 s on 4 vCPUs (AMD EPYC).", "r²SCAN single point, 3 runs (28 atoms): from 15 s (18 k-points) to 37 s (64 k-points) on 4 vCPUs (AMD EPYC), summing to 83 s.", "r²SCAN relaxation (28 atoms, 3×3×3 k-mesh, 5 steps): 14 s on 16 vCPUs (AMD EPYC).", "r²SCAN single point with band energies, 2 runs (28 atoms, 3×3×3 k-mesh): 15 s (bands at 29 k-points) and 15 s (bands at 17 k-points) on 16 vCPUs (AMD EPYC).", "r²SCAN single point with band energies (28 atoms, 3×3×3 k-mesh, bands at 6 k-points): 23 s on 4 vCPUs (AMD EPYC).", "r²SCAN+SOC single point with band energies (28 atoms, 18 k-points, bands at 10 k-points): 32 s on 16 vCPUs (AMD EPYC).", "Together these used 28 vCPU-minutes."]}}